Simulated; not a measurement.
{"formula": "K2Ce2MnSe6", "space_group": "C2/m", "property": "band gap", "method": {"name": "HSE06, without phonons or spin–orbit coupling", "program": "dft", "known_error": "In our tests on eight chalcogenides of divalent manganese, HSE06 missed the measured gap by 0.3 eV on average, and was about 1 eV too narrow in the one oxide."}, "notes": ["The least direct gap is taken within one spin.", "HSE06 can hold up moments and open a false gap in a compound that is really a metal, as many with one d electron or a mixed valence are.", "Coordinates of k are in the reciprocal axes of the conventional cell.", "The remaining notes are on the crystal's structure and ground state.", "r²SCAN leaves the 4f electron of trivalent Ce at the Fermi level, which can make an insulator a metal. A partly filled 4f shell has several states in r²SCAN, and a calculation can end in one that is up to 0.1 eV per atom above the lowest.", "r²SCAN+rVV10 can choose the wrong magnetic order, or give one to a crystal that really has none."], "caution": "The crystal's structure or ground state is in some doubt; see the notes after the results.", "structure": {"cell": {"a": 7.118, "b": 12.281, "c": 8.024, "beta": 107.18}, "sites": [["K", "4g", 0, 0.1672, 0], ["Ce", "4h", 0, 0.3335, 0.5], ["Mn", "2c", 0, 0, 0.5], ["Se", "4i", 0.2531, 0, 0.3019], ["Se", "8j", 0.2302, 0.1623, 0.7012]], "relaxed_in": "r²SCAN+rVV10", "starting_structure": "a calculated one from the Alexandria database"}, "values": {"band_gap_eV": 1.41, "gap_type": "indirect, but nearly direct", "valence_top_at": "Γ", "conduction_bottom_at": "zone-boundary point k = (0, 0, 0.5)", "least_direct_gap_eV": 1.42, "least_direct_gap_at": "Γ"}, "ground_state": {"method": "r²SCAN+rVV10", "program": "dft", "energy_above_hull_meV_per_atom": 82, "band_gap_eV": 0.57, "magnetic_order": "ferromagnetic", "kind_of_order_is_decided_in_this_method": false}, "notes_on_the_results": {"notes": ["Both edges belong to the majority spin.", "The remaining notes are on the crystal's structure and ground state.", "The magnetic order is undecided, since the lowest states are too close to rank with confidence.", "Its Ce comes out tetravalent, with no moment, which is doubtful in a compound without N, O, F or Cl: in our tests Ce was trivalent in all 30 such compounds that had a gap and a measured structure, though most of their formulas ask for that. So the real crystal, if it exists, may have moments on Ce, and then a narrower gap or none, whatever the method's usual error."]}, "run_times": {"this_property": ["HSE06 single point with band energies (11 atoms, 3×3×3 k-mesh, bands at 7 k-points, spin-polarised): 5.7 min on 16 vCPUs (AMD EPYC)."]}}